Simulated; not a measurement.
{"formula": "Ba3NbO6", "space_group": "P1", "property": "relaxed structure and formation energy", "method": {"name": "r²SCAN", "program": "dft", "known_error": "On oxides and halides in our tests, it missed measured formation enthalpies by 0.07 eV per atom and volumes by 1% on average. Its competing phases and elements may have used one too. Put on one zero, their energies agreed within 0.13 meV per atom in nine of ten, but about one magnetic run in fifty ended in another state."}, "notes": ["The hull is built from a list of measured and predicted phases of these elements, in the same method. Most of those were relaxed by a learned potential and then loosely by DFT, which in a few left the potential's cell as it was.", "In our tests the cohesive energies of 22 transition metals missed by 0.4 eV per atom on average, and a compound carries its elements' errors in proportion.", "A label such as Ba1 counts that element's sites, in the structure's order.", "The formation energy is relative to bcc Ba, bcc Nb and O₂ molecules.", "Our list of phases has no other structure of this formula, so none was compared.", "Where the moments lie on non-metals, the gap in r²SCAN can be far narrower than a hybrid functional's.", "r²SCAN can choose the wrong magnetic order, or give one to a crystal that really has none."], "caution": "Some of these results are doubtful; see the notes after them.", "structure": {"cell": {"a": 6.105, "b": 6.125, "c": 6.422, "alpha": 61.35, "beta": 61.5, "gamma": 61.22}, "sites": [["Ba", "1a", 0, 0, 0], ["Ba", "1a", 0.2155, 0.2688, 0.2811], ["Ba", "1a", 0.4578, 0.5027, 0.5597], ["Nb", "1a", 0.7297, 0.7628, 0.754], ["O", "1a", 0.4335, 0.9141, 0.6162], ["O", "1a", 0.4518, 0.6162, 0.1041], ["O", "1a", 0.5121, 0.0171, 0.9593], ["O", "1a", 0.8624, 0.4571, 0.6536], ["O", "1a", 0.9048, -0.0029, 0.4729], ["O", "1a", 0.9976, 0.594, 0.9234]], "relaxed_in": "r²SCAN", "before_relaxation": {"source": "a calculated one from the Alexandria database", "space_group": "P1", "cell": {"a": 6.186, "b": 6.233, "c": 6.488, "alpha": 61.38, "beta": 61.6, "gamma": 61.32}, "sites": [["Ba", "1a", 0, 0, 0], ["Ba", "1a", 0.211, 0.2713, 0.2838], ["Ba", "1a", 0.4547, 0.5061, 0.5629], ["Nb", "1a", 0.7253, 0.766, 0.7565], ["O", "1a", 0.4301, 0.9139, 0.6162], ["O", "1a", 0.448, 0.6201, 0.1071], ["O", "1a", 0.5049, 0.0257, 0.9585], ["O", "1a", 0.8617, 0.46, 0.6562], ["O", "1a", 0.8959, 0.0047, 0.4733], ["O", "1a", 0.9935, 0.6042, 0.9252]]}}, "values": {"formation_energy_eV_per_atom": -2.864, "energy_above_hull_meV_per_atom": 93, "cohesive_energy_eV_per_atom": 5.82, "band_gap_eV": 1.14, "gap_is_direct": false, "least_direct_gap_eV": 1.19, "density_g_per_cm3": 5.7, "volume_Å3_per_atom": 17.5, "magnetic_order": "ferromagnetic", "kind_of_order_is_decided_in_this_method": false, "net_moment_μB_per_formula_unit": 1.0, "dimensions_of_bonding": 3, "is_polar": true, "nearest_neighbours_Å": {"Nb–O": 1.9, "Ba–O": 2.57}, "neighbours": {"Ba1": "8 O at 2.65 to 3.42 Å [2 more O at 3.71 to 3.74 Å]", "Ba2": "6 O at 2.57 to 2.65 Å [BaO₆ octahedron, angles 81 to 100°]", "Ba3": "7 O at 2.64 to 3.35 Å [3 more O at 3.52 to 3.61 Å]", "Nb": "6 O at 1.90 to 2.15 Å [NbO₆ octahedron, uneven bonds, angles 67 to 104°]", "O1, O2 and O4": "1 Nb at 1.94 to 2.15 Å and 3 Ba at 2.57 to 2.76 Å", "O3 and O5": "1 Nb at 1.90 to 2.06 Å and 4 Ba at 2.59 to 3.35 Å", "O6": "1 Nb at 1.98 Å and 4 Ba (3 at 2.64 to 2.76 and 1 at 3.42 Å)"}, "shortest_distances_of_other_pairs_Å": {"Ba–Nb": 3.64, "Ba–Ba": 3.73}, "lowest_mixture_of_other_formulas": [{"formula": "Ba6Nb2O11", "space_group": "P1", "share_of_atoms": 0.475, "formation_energy_eV_per_atom": -3.081, "structure_is_by_analogy": true}, {"formula": "Ba5Nb2O9(O2)", "space_group": "C2/c", "share_of_atoms": 0.45, "formation_energy_eV_per_atom": -2.972, "structure_is_from": "the Materials Project"}, {"formula": "BaO2", "space_group": "I4/mmm", "share_of_atoms": 0.075, "formation_energy_eV_per_atom": -2.087, "structure_is_from": "the Materials Project"}], "energy_above_that_mixture_meV_per_atom": 93}, "notes_on_the_results": {"notes": ["DFT reaches this structure both by itself and after a learned potential has taken the relaxation's first steps. No distortion of lower symmetry was looked for, except any that an order of spins or orbitals brings, so the crystal may be unstable against one.", "The lowest orders that were compared lie within 1 meV per magnetic atom of each other, so in this method the crystal would order only below about 10 K, if at all, unless other pairs of spins couple more strongly.", "Through its 8 O, Ba1 shares faces with 1 Ba and 1 Nb, edges with 6 Ba and 2 Nb, and corners with 6 Ba and 1 Nb. Through its 6 O, Ba2 shares a face with 1 Ba, edges with 5 Ba, and corners with 2 Ba (Ba–O–Ba 89 to 91°) and 6 Nb. Through its 7 O, Ba3 shares edges with 7 Ba and 3 Nb, and corners with 4 Ba and 1 Nb. Through its 6 O, Nb shares a face with 1 Ba, edges with 5 Ba, and corners with 8 Ba.", "The magnetic order is undecided, since the lowest states are too close to rank with confidence.", "The gap depends on the order: in r²SCAN and on the same k-points, another state, with opposed spins and no net moment, has a gap that is 0.05 eV wider.", "The band gap is indirect, from a point near k = (−0.01, 0.18, 0.53) to the zone-boundary point k = (0.5, 0, 0). Both edges of the gap belong to the minority spin. The least direct gap within one spin lies at the zone-boundary point k = (0.5, 0.5, 0.5). Here k is in the reciprocal axes of the conventional cell."]}, "run_times": {"relaxation_and_ground_state": ["The learned potential PET-MAD, first guess at the structure, which DFT may not use (10 atoms): 12 s on 4 vCPUs (AMD EPYC).", "r²SCAN single point, 9 runs (10 atoms): from 11 s (60 k-points, light settings) to 38 s (210 k-points, spin-polarised) on 4 vCPUs, summing to 3.1 min.", "r²SCAN single point, 8 runs (spin-polarised): from 8 s (20 atoms, 30 k-points, light settings) to 27 s (20 atoms, 105 k-points) on 16 vCPUs, summing to 1.7 min.", "r²SCAN relaxation, 2 runs (10 atoms, spin-polarised): 17 s (48 k-points, 8 steps) and 26 s (5×5×5 k-mesh, 11 steps) on 16 vCPUs.", "r²SCAN single point (10 atoms, 60 k-points, spin-polarised, light settings): 26 s on 4 vCPUs (AMD EPYC).", "r²SCAN single point, 7 runs (20 atoms, spin-polarised, light settings): from 13 s (32 k-points) to 22 s (30 k-points) on 16 vCPUs (AMD EPYC), summing to 2.0 min.", "r²SCAN single point with band energies (10 atoms, 210 k-points, bands at 232 k-points, spin-polarised): 20 s on 16 vCPUs (AMD EPYC).", "r²SCAN single point with band energies, 2 runs (10 atoms, 210 k-points, spin-polarised): 83 s (bands at 30 k-points) and 2.1 min (bands at 60 k-points) on 4 vCPUs (Intel Xeon).", "Together these used 1.8 vCPU-hours."]}}